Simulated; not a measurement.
{"property": "adsorption energy", "adsorbate": "thiophene", "adsorbate_name": "thiophene", "adsorbate_formula": "C4H4S", "surface": "W(110), with half a layer of O in threefold hollows (2×1)", "series": ["Adsorption of aromatic rings on W(110), with half a layer of O in threefold hollows (2×1), changing the ring", "Adsorption of thiophene on metals with adsorbed O, changing the metal, with its usual cover of O"], "definition": "The energy of the slab with one adsorbate, less those of the relaxed clean slab and the free adsorbate, so that a negative one means binding. It has no zero-point, thermal or spin–orbit term.", "method": "Plane-wave PAW DFT, with a dipole correction and Gaussian smearing of 0.2 eV, extrapolated to none. r²SCAN+rVV10 relaxed the slabs at a cutoff of 570 eV with a Γ-centred 3×3 mesh. rev-vdW-DF2 and vdW-DF2 each relaxed the lowest structure and its references again, with no search of its own (so a looser form may be lower in it) and with the slab scaled to its own lattice, at 510 eV (570 for vdW-DF2). The free adsorbate is in a box, at Γ with 0.01 eV of smearing, relaxed from a conformer that the learned potential OrbMol chose. The DFT code's cutoffs are the middle of a smooth edge, and its single points have its search for lower electronic states. The slab's runs have no spin.", "slab": "The slab was cut from the bulk crystal, with 4 atomic layers. The lowest 2 are held at the bulk's places. Its cell has 64 W and 8 O, and one adsorbate on one side, which is 0.88 per nm².", "search": "The learned potential PET-MAD with D3 and another learned potential proposed poses from 240 starts and 64 further moves. DFT took a few steps in 10 trials, and went on to relax 4. The search was for the whole molecule, and didn't look for its reactions, whose products may lie much lower. Starts were put in contact, so a barrier may lie between the gas and a structure here.", "known_errors": "This sort of face wasn't checked against measurements. On others r²SCAN+rVV10 mostly bound small adsorbates too strongly, with mean errors of 23% for atoms, radicals and CO on bare metals, 31% for other molecules there and 41% on bare conducting compounds. Against the RPA on its own structures, on Cu, Ru, Mo and TiN, r²SCAN+rVV10 bound molecules more strongly by 0.42 eV on average (44%, in 38 cases), and atoms and radicals by 0.45 eV (12%, in 17). rev-vdW-DF2 did so by 21% and 13%. In 70 random cases, two searches that were at least as thorough as this one differed by over 0.05 eV in five (by up to 1.2 eV, or about 50%), and in a sixth only one of them found a minimum with the molecule whole. So a lower structure is missed in a few per cent or more. In 25 cases, 1.3 to 2 times the area moved the energy by 0.02 eV on average (1%), and 0.19 at most. On ten metallic faces two more held layers moved CO's and O's energies by 0.06 eV on average (2%), and by 0.13 at most.", "adsorption_energy_eV": {"r²SCAN+rVV10": -0.8, "rev-vdW-DF2": -0.68, "vdW-DF2": -0.54}, "agreement": "The 3 functionals agree on the sign. They span 0.26 eV, or 32% of r²SCAN+rVV10's value.", "log10_of_the_desorption_rate_per_s": {"about": "Only an estimate, which takes the binding energy for the barrier. Its prefactor of 1e16 per second is assumed, and could be off by two or three powers of ten. Each 0.1 eV of error in the energy is about another, and r²SCAN+rVV10 mostly binds too strongly, so the true rate is probably higher, and may lie outside the range. A reaction may come first.", "150 °C": {"r²SCAN+rVV10": 6, "range_over_the_functionals": [6, 10]}, "300 °C": {"r²SCAN+rVV10": 9, "range_over_the_functionals": [9, 11]}}, "in_r²SCAN+rVV10": {"geometry": {"about": "A bond here is a distance within 0.4 Å of the sum of two covalent radii, or 0.3 Å with H.", "binding": "Its S is bonded to 1 W of the surface.", "bonds_to_the_surface": {"adsorbate S (which had bonds to 2 C) to surface W (which had 1 O among its neighbours)": {"ang": [2.75], "bond_index_ICOBI": [0.26]}}, "height_of_its_lowest_S_over_the_outermost_O_ang": 1.62, "its_most_changed_bonds_free_and_adsorbed_ang": {"S–C": [[1.709, 1.731], [1.709, 1.725]]}, "angles_free_and_adsorbed_deg": {"at its bonded S": [[92.3], [92.3]]}, "largest_move_in_the_slab_but_for_H_ang": {"O": 0.12}, "shortest_distance_to_its_periodic_images_ang": 7.18}, "parts_of_the_energy_eV": {"straining_the_slab": 0.14, "straining_the_adsorbate": 0.02, "joining_the_two_in_those_shapes": -0.96}, "rVV10's_term_within_the_whole_eV": -0.47, "bader_charges_e": {"net_on_the_adsorbate's_atoms": 0.12, "at_its_closest_bonds_before_and_after": {"adsorbate S (which had bonds to 2 C)": [0.26, 0.16], "surface W (which had 1 O among its neighbours)": [0.38, 0.44]}}, "dipole_of_the_free_adsorbate_debye": 0.51, "work_function_clean_and_covered_eV": [5.13, 4.34], "d_band_centre_of_the_clean_site_from_the_fermi_level_eV": {"W": -0.18}, "other_relaxed_structures": [{"binding": "Its S is bonded to 2 W of the surface.", "closest_bonds": ["adsorbate S (which had bonds to 2 C) to surface W (which had 1 O among its neighbours), 2.48 Å", "adsorbate S (which had bonds to 2 C) to surface W (which had 2 O among its neighbours), 2.61 Å"], "energy_from_the_same_zero_eV": -0.75}, {"binding": "No atom of it is within bonding distance of the surface, and it has no ordinary hydrogen bond.", "energy_from_the_same_zero_eV": -0.75}, {"binding": "1 of its C is bonded to 2 W of the surface; its S is bonded to 1 W of the surface; 1 of its C is bonded to 1 W of the surface.", "closest_bonds": ["adsorbate C (which had bonds to 1 C, 1 H and 1 S) to surface W (which had 1 O among its neighbours), 2.34 Å", "adsorbate S (which had bonds to 2 C) to surface W (which had 1 O among its neighbours), 2.68 Å"], "energy_from_the_same_zero_eV": -0.69}], "structure": {"about": "In Å, from the slab's nearest atom, with z along the outward normal.", "cell_ang": [[10.951, 0.0, 0.0], [-3.65, 10.325, 0.0], [0.0, 0.0, 29.0]], "adsorbate": ["C -3.11 -2.99 2.89", "C -2.38 -1.78 2.75", "C -1.21 -1.93 2.08", "S -0.98 -3.58 1.63", "C -2.49 -4.06 2.31", "H -4.07 -3.07 3.39", "H -2.72 -0.82 3.14", "H -0.45 -1.20 1.85", "H -2.81 -5.08 2.25"], "nearest_atoms_of_the_slab": ["O 0.00 0.00 0.00", "O -3.69 -5.21 -0.01", "O 0.99 -2.54 0.03", "W -0.58 -3.46 -1.08", "W -1.46 -0.84 -1.19", "O -4.59 -2.61 0.01", "O -2.77 -7.77 0.01", "W 1.40 -0.94 -1.15", "W -3.20 -3.54 -1.14", "O 1.79 -5.18 0.02", "W -2.27 -6.12 -1.15"]}}, "as_the_other_functionals_relaxed_it": {"rev-vdW-DF2": {"lattice_longer_by_percent": 0.3, "bond_from_its_S_to_W_ang": 2.77}, "vdW-DF2": {"lattice_longer_by_percent": 2.7, "binding": "No atom of it is within bonding distance of the surface, and it has no ordinary hydrogen bond.", "distance_from_its_S_to_W_ang": 3.61}}, "orbital_levels_from_the_vacuum_eV": {"about": "An empty level within 1.2 eV of the vacuum is left out.", "r²SCAN+rVV10": {"free_adsorbate": {"highest_filled": -6.04}}}, "runs_below": "They are those on the slab with its adsorbate, and any that ran out of memory. The references' had like inputs, and are left out with their warnings. The first steps were stopped after six on purpose, which the DFT code can call a failure.", "run_times": ["relaxations with a learned potential, and not DFT (81 atoms): 29 s on one shared H100.", "search for poses with the learned potential PET-MAD-S 1.6.0 and D3 (81 atoms): 634 s on 16 vCPUs (Intel Xeon).", "r²SCAN+rVV10 first steps from several poses in the DFT code, 3 runs (81 atoms): 1,976 to 6,832 s each on 8 vCPUs (Intel Xeon).", "r²SCAN+rVV10 relaxation, 4 runs (81 atoms): 427 to 1,988 s each on 8 vCPUs (AMD EPYC, Intel Xeon).", "r²SCAN+rVV10 single point, 4 runs (81 atoms): 278 to 892 s each on 16 vCPUs (AMD EPYC, Intel Xeon).", "run in the DFT code that needed more memory, 2 runs: 143 to 581 s each on 8 vCPUs (Intel Xeon).", "rev-vdW-DF2 relaxation (81 atoms): 982 s on 8 vCPUs (AMD EPYC).", "rev-vdW-DF2 single point (81 atoms): 73 s on 16 vCPUs (AMD EPYC).", "vdW-DF2 relaxation (81 atoms): 907 s on 16 vCPUs (AMD EPYC).", "vdW-DF2 single point (81 atoms): 99 s on 16 vCPUs (Intel Xeon)."]}